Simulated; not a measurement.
{"formula": "AcAsO", "space_group": "Cmcm", "property": "orbital make-up of the electronic states", "method": {"name": "r²SCAN, with Löwdin's projections of the states", "program": "our DFT code", "known_error": "In our tests on 61 crystals, our DFT code and VASP agreed within 0.05 eV on a centre and 1 point on a share nine times in ten, but another choice of orbitals often changes a share by 10 to 60% of itself, and typically moves a centre by 0.1 eV, or by 0.3 for an early metal's d and 0.7 for a metal's p."}, "notes": ["Our DFT code projects the states on free atoms' orbitals, made orthogonal by Löwdin's method, and our own script averages over energy, so counts and shares are approximate.", "A shell's centre is the mean energy of the middle 80% of its filled states, over all its element's atoms, and its marks are the means around their 10% and 90% points. Its count includes its share of the bonds, so a formally empty shell has one too.", "What a shell has below the lowest energy that is counted, as in the 2s bands of N, O and F, is left out, so its count can be short.", "Energies are from the Fermi level, and states are counted down to −12 eV, or −17 for As 4s. A shell may have gaps between its marks, so its centre is a mean and needn't be a level. Weight in a distant band can pull a mark far out, and the centre too.", "Densities of states are of both spins, and are converged to about 5%, except beside narrow peaks and in dips. Those at the Fermi level are averaged over about 0.1 eV, so beside a steep edge they take in its tail.", "The rest of the states lies in shells that aren't named, such as most elements' outer s, or in no orbital, as between the atoms. Most metals' empty p shells aren't projected on, so their neighbours' counts and shares take in part of that weight.", "The d shell of Ac is wide enough to take in part of the neighbours' states, so its weight in the filled states and at the Fermi level can be too high.", "The f shell of Ac is empty in the free atom, so its count is mixed in from other states, and its weight in the filled states and at the Fermi level depends much on the projection.", "The values leave out spin–orbit coupling."], "structure": {"cell": {"a": 4.307, "b": 14.428, "c": 4.285}, "sites": [["Ac", "4c", 0, 0.1634, 0.25], ["As", "4c", 0, 0.458, 0.25], ["O", "4c", 0, 0.7473, 0.25]], "relaxed_in": "r²SCAN", "starting_structure": "a calculated one from the Alexandria database"}, "values": {"filled_shells": {"Ac 6d": {"electrons_per_atom": 1.3, "centre_eV": -3.51, "lower_mark_eV": -5.7, "upper_mark_eV": -1.5}, "Ac 5f": {"electrons_per_atom": 0.4, "centre_eV": -2.96, "lower_mark_eV": -6.1, "upper_mark_eV": -0.9}, "As 4s": {"electrons_per_atom": 1.6, "centre_eV": -10.6, "lower_mark_eV": -13.2, "upper_mark_eV": -5.7}, "As 4p": {"electrons_per_atom": 3.3, "centre_eV": -2.69, "lower_mark_eV": -5.7, "upper_mark_eV": -0.7}, "O 2p": {"electrons_per_atom": 4.6, "centre_eV": -3.36, "lower_mark_eV": -4.2, "upper_mark_eV": -2.5}}, "states_at_the_fermi_level_per_eV_per_atom": 0.18, "mean_states_per_eV_per_atom_in_ranges_from_the_fermi_level": {"−1.5 to 0 eV": 0.3, "−0.3 to 0 eV": 0.2, "0 to 0.3 eV": 0.15, "0 to 1.5 eV": 0.12}, "shares_at_the_fermi_level_percent": {"As 4p": 69, "Ac 6d": 11, "Ac 5f": 7, "O 2p": 4, "As 4s": 4, "the rest": 5}, "states_at_the_fermi_level_per_eV_per_atom_of_its_element": {"Ac 6d": 0.058, "Ac 5f": 0.039, "As 4s": 0.02, "As 4p": 0.36, "O 2p": 0.023}}, "ground_state": {"method": "r²SCAN", "program": "our DFT code", "energy_above_hull_meV_per_atom": 0, "magnetic_order": "none"}, "notes_on_the_results": {"notes": ["Within 1.5 eV of the Fermi level the density of states, per eV and atom and averaged over about 0.1 eV, is highest (0.45) at −1.05 eV. Within 1.5 eV of the Fermi level it is lowest (0.090) at the upper end of that range."]}, "run_times": {"this_property": ["Our DFT code, r²SCAN single point with density of states (6 atoms, 648 k-points, 3,840-point k-mesh for the density of states): 33 s on 16 vCPUs (Intel Xeon)."]}}